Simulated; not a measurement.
{"formula": "V3Mo2Fe", "space_group": "P4/mmm", "property": "orbital make-up of the electronic states", "method": {"name": "r²SCAN, with Löwdin's projections of the states", "program": "our DFT code", "known_error": "In our tests on 61 crystals, our DFT code and VASP agreed within 0.05 eV on a centre and 1 point on a share nine times in ten, but another choice of orbitals often changes a share by 10 to 60% of itself, and typically moves a centre by 0.1 eV, or by 0.3 for an early metal's d and 0.7 for a metal's p."}, "notes": ["Our DFT code projects the states on free atoms' orbitals, made orthogonal by Löwdin's method, and our own script averages over energy, so counts and shares are approximate.", "A shell's centre is the mean energy of the middle 80% of its filled states, over all its element's atoms, and its marks are the means around their 10% and 90% points. Its count includes its share of the bonds, so a formally empty shell has one too.", "Energies are from the Fermi level, and states are counted down to −12 eV, or −17 for V 3d and Mo 4d. A shell may have gaps between its marks, so its centre is a mean and needn't be a level. Weight in a distant band can pull a mark far out, and the centre too.", "Densities of states are of both spins, and are converged to about 5%, except beside narrow peaks and in dips. Those at the Fermi level are averaged over about 0.1 eV, so beside a steep edge they take in its tail.", "The rest of the states lies in shells that aren't named, such as most elements' outer s, or in no orbital, as between the atoms. Most metals' empty p shells aren't projected on, so their neighbours' counts and shares take in part of that weight.", "The remaining notes are on the crystal's structure and ground state.", "r²SCAN puts the magnetic metals Cr, Fe and Co too low in energy beside many of their compounds, so one that has been made can seem unstable, most of all where that element is among its competing phases.", "r²SCAN can give a metal moments that are too large, or that the real one lacks, and can choose the wrong order."], "structure": {"cell": {"a": 3.038, "c": 8.992}, "sites": [["V", "1a", 0, 0, 0], ["V", "2g", 0, 0, 0.3388], ["Mo", "2h", 0.5, 0.5, 0.1713], ["Fe", "1d", 0.5, 0.5, 0.5]], "relaxed_in": "r²SCAN", "starting_structure": "a calculated one from the Alexandria database"}, "values": {"filled_shells": {"V 3d": {"electrons_per_atom": 3.9, "centre_eV": -1.9, "lower_mark_eV": -3.8, "upper_mark_eV": -0.5}, "Mo 4d": {"electrons_per_atom": 5.4, "centre_eV": -2.33, "lower_mark_eV": -4.0, "upper_mark_eV": -0.7}, "Fe 3d": {"electrons_per_atom": 6.7, "centre_eV": -2.87, "lower_mark_eV": -4.2, "upper_mark_eV": -1.1}}, "states_at_the_fermi_level_per_eV_per_atom": 0.48, "mean_states_per_eV_per_atom_in_ranges_from_the_fermi_level": {"−1.5 to 0 eV": 1.15, "−0.3 to 0 eV": 0.61, "0 to 0.3 eV": 0.47, "0 to 1.5 eV": 0.96}, "shares_at_the_fermi_level_percent": {"V 3d": 47, "Mo 4d": 24, "Fe 3d": 10, "the rest": 19}, "states_at_the_fermi_level_per_eV_per_atom_of_its_element": {"V 3d": 0.45, "Mo 4d": 0.35, "Fe 3d": 0.29}}, "ground_state": {"method": "r²SCAN", "program": "our DFT code", "energy_above_hull_meV_per_atom": 27, "magnetic_order": "antiferromagnetic"}, "notes_on_the_results": {"notes": ["Within 1.5 eV of the Fermi level the density of states, per eV and atom and averaged over about 0.1 eV, is highest (1.58) at +1.45 eV. Within 1.5 eV of the Fermi level it is lowest (0.45) at +0.10 eV."]}, "run_times": {"this_property": ["Our DFT code, r²SCAN single point with density of states (12 atoms, 432 k-points, 1,936-point k-mesh for the density of states, spin-polarised): 64 s on 16 vCPUs (AMD EPYC)."]}}